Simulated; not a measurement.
{"formula": "TaNi3", "space_group": "P2_1/m", "property": "relaxed structure and ground state", "method": {"name": "HSEsol", "program": "dft", "in_general": "The crystal is relaxed with density functional theory in a plane-wave PAW code, using HSEsol, a hybrid of PBEsol with a quarter of exact exchange at short range, with spin. DFT starts from a learned potential's guess (PET-MAD or PET-OMat) where that lies near the starting structure, and from the starting structure too where the guess goes far. A few collinear magnetic orders are tried wherever a moment survives, and the relaxation keeps the starting symmetry unless such an order lowers it. All this is at 0 K, for perfectly ordered crystals, without zero-point energy, spin–orbit coupling, a Hubbard U or long-range dispersion forces. Here r²SCAN relaxes each crystal first and searches its magnetic orders. HSEsol then relaxes it again on a coarser k-mesh, and its energy is corrected to the usual mesh by the change that r²SCAN shows between the two. In HSE06, where we tested it, that leaves an error of about 2 meV per atom in an insulator, and up to 20 in a metal. Where both functionals give a crystal no moments and a gap of over 0.15 eV, and r²SCAN shows that the coarser mesh displaces its structure, that is corrected in the same way.", "caveats": ["Elemental Ni's magnetic order and energy are in doubt, since its d orbitals have several states. In our tests in HSE06, a ferromagnet of lower symmetry lay 0.05 eV per atom below the cubic one that was compared.", "HSEsol keeps HSE06's screening length, which HSE06's authors chose partly by its agreement with 13 solids' measured band gaps."]}, "notes": ["HSEsol began from r²SCAN's result, and ran on a coarser k-mesh. Its energy is corrected to the usual mesh by the change that r²SCAN shows between the two, which in a metal leaves it uncertain by 5 to 20 meV per atom.", "Elemental Ni's magnetic order and energy are in doubt, since its d orbitals have several states. In our tests in HSE06, a ferromagnet of lower symmetry lay 0.05 eV per atom below the cubic one that was compared."], "values": {"volume_Å3_per_atom": 11.63, "density_g_per_cm3": 12.74, "formation_energy_eV_per_atom": -0.347, "band_gap_eV": 0.0, "magnetic_order": "none"}, "structure": {"cell": {"a": 4.459, "b": 5.004, "c": 8.494, "beta": 100.95}, "sites": [["Ta", "2e", 0.1133, 0.25, 0.3773], ["Ta", "2e", 0.2904, 0.25, 0.8727], ["Ni", "2e", 0.7006, 0.25, 0.1278], ["Ni", "2e", 0.8708, 0.25, 0.6231], ["Ni", "4f", 0.2048, 0.0009, 0.1229], ["Ni", "4f", 0.3861, 0.5021, 0.6268]], "relaxed_in": "HSEsol", "starting_structure": "a calculated one from the Materials Project", "before_relaxation": {"space_group": "P2_1/m", "cell": {"a": 4.5, "b": 5.078, "c": 8.564, "beta": 100.88}, "sites": [["Ta", "2e", 0.1125, 0.25, 0.3782], ["Ta", "2e", 0.2895, 0.25, 0.8725], ["Ni", "2e", 0.7021, 0.25, 0.1266], ["Ni", "2e", 0.8658, 0.25, 0.6238], ["Ni", "4f", 0.2058, 0.0013, 0.1232], ["Ni", "4f", 0.3859, 0.5026, 0.6267]]}}, "notes_on_the_results": {"notes": ["Relaxed TaNi₃: space group P2_1/m, 16 atoms in the primitive cell, 11.63 Å³ per atom, 12.74 g/cm³", "Neighbours: Ta1 has 12 Ni at 2.50 to 2.59 Å [anticuboctahedron]. Ta2 has 12 Ni at 2.50 to 2.57 Å [cuboctahedron]. Ni1 has 4 Ta (2 at 2.50, 1 at 2.53 and 1 at 2.56 Å) and 8 Ni at 2.52 to 2.58 Å [cuboctahedron]. Ni2 has 4 Ta (2 at 2.50, 1 at 2.53 and 1 at 2.55 Å) and 8 Ni at 2.51 to 2.62 Å [anticuboctahedron]. Ni3 has 8 Ni at 2.49 to 2.58 Å and 4 Ta (2 at 2.55, 1 at 2.57 and 1 at 2.59 Å) [cuboctahedron]. Ni4 has 8 Ni at 2.48 to 2.62 Å and 4 Ta (2 at 2.54, 1 at 2.56 and 1 at 2.57 Å) [anticuboctahedron]. The shortest Ta–Ta distance is 3.52 Å.", "Formation energy: −0.347 eV per atom, from bcc Ta (space group Im-3m) and ferromagnetic fcc Ni (space group Fm-3m).", "Magnetism: no moments. No lower state with moments came from a search in r²SCAN, or from a start with high spins in HSEsol.", "r²SCAN had relaxed the crystal to 12.00 Å³ per atom.", "Band gap (HSEsol): none, so it is a metal."]}, "run_times": {"this_calculation": ["r²SCAN single point, 5 runs (16 atoms): from 8 s (75 k-points) to 42 s (168 k-points, light settings) on 4 vCPUs, summing to 2.3 min.", "r²SCAN single point, 2 runs (16 atoms, 440 k-points): 16 to 22 s each on 16 vCPUs.", "r²SCAN relaxation (16 atoms, 192 k-points, 6 steps): 18 s on 16 vCPUs (AMD EPYC).", "HSEsol single point (16 atoms, 75 k-points): 4.0 min on 16 vCPUs (Intel Xeon).", "HSEsol single point, 2 runs (16 atoms, 75 k-points, spin-polarised): 12 to 16 min each on 32 vCPUs.", "HSEsol relaxation (16 atoms, 75 k-points, 5 steps): 9.2 min on 16 vCPUs (AMD EPYC).", "Together these used 19 vCPU-hours."]}}